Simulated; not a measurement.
{"formula": "YPaS3", "space_group": "Pnma", "property": "relaxed structure and formation energy", "method": {"name": "r²SCAN", "program": "dft", "known_error": "On compounds of Pa to Cm in our tests, with or without rVV10, it missed over 50 measured formation enthalpies by 0.07 to 0.08 eV per atom and 147 volumes by 2.2% on average. Its competing phases and elements may have used any of our builds. Put on one zero, their energies agreed within 0.13 meV per atom in nine of ten, but about one magnetic run in fifty ended in another state."}, "notes": ["A learned potential took the relaxation's first steps, and DFT finished it. No distortion of lower symmetry was looked for, except any that an order of spins or orbitals brings, so the crystal may be unstable against one.", "The values with spin–orbit coupling rest on a further run, with no atom moved and the spins started along c. All the others leave it out. With Pa to Cm we haven't tested the coupling's effect on the formation energy against measurement, and it can differ much between functionals and between programs.", "The hull is built from a list of measured and predicted phases of these elements, in the same method. Most of those were relaxed by a learned potential and then loosely by DFT, which in a few left the potential's cell as it was.", "In our tests the cohesive energies of 22 transition metals missed by 0.4 eV per atom on average, and a compound carries its elements' errors in proportion.", "In our tests the cohesive energies of Th to Cm missed by up to 1 eV per atom.", "The states at the Fermi level are averaged over about 0.1 eV.", "A label such as S1 counts that element's sites, in the structure's order.", "The formation energy is relative to hcp Y (ferromagnetic in r²SCAN, unlike the real metal; the moments lower that metal by about 40 meV per Y atom), tetragonal Pa and orthorhombic S₈.", "Our list of phases has no other structure of this formula, so none was compared.", "Few compounds of Pa have been made, so a missing competing phase is likelier than usual.", "A partly filled 5f shell has several states in r²SCAN, and a calculation can end in one that is up to 0.1 eV per atom above the lowest, with another gap and another ranking of the magnetic orders.", "The moments on protactinium are the spins alone, without the orbital moment, which opposes the spin and is usually as large or larger. The real moments on protactinium, and their order, may be quite different, or they may vanish.", "Protactinium has no stable isotope, so this crystal is radioactive.", "r²SCAN puts the filled 5f levels of protactinium too high and the empty ones too low, which can close a gap.", "r²SCAN can give a metal moments that are too large, or that the real one lacks, and can choose the wrong order."], "structure": {"cell": {"a": 7.406, "b": 3.891, "c": 15.083}, "sites": [["Y", "4c", 0.2393, 0.25, 0.0446], ["Pa", "4c", 0.377, 0.25, 0.7936], ["S", "4c", 0.1236, 0.25, 0.4317], ["S", "4c", 0.3439, 0.25, 0.2217], ["S", "4c", 0.4907, 0.25, 0.6074]], "relaxed_in": "r²SCAN", "before_relaxation": {"source": "a calculated one from the Alexandria database", "space_group": "Pnma", "cell": {"a": 7.357, "b": 3.875, "c": 14.939}, "sites": [["Y", "4c", 0.2406, 0.25, 0.0442], ["Pa", "4c", 0.3757, 0.25, 0.7891], ["S", "4c", 0.1241, 0.25, 0.4293], ["S", "4c", 0.3493, 0.25, 0.2243], ["S", "4c", 0.4937, 0.25, 0.6081]]}}, "values": {"formation_energy_eV_per_atom": -2.134, "energy_above_hull_meV_per_atom": 21, "cohesive_energy_eV_per_atom": 6.01, "band_gap_eV": 0.0, "states_at_fermi_level_per_eV_per_atom": 0.33, "unenhanced_sommerfeld_coefficient_mJ_per_K2_per_mol_of_atoms": 0.77, "density_g_per_cm3": 6.36, "volume_Å3_per_atom": 21.74, "magnetic_order": "antiferromagnetic", "kind_of_order_is_decided_in_this_method": true, "net_moment_μB_per_formula_unit": 0.0, "formation_energy_with_spin_orbit_eV_per_atom": -2.131, "band_gap_with_spin_orbit_eV": 0.0, "states_at_fermi_level_with_spin_orbit_per_eV_per_atom": 0.31, "dimensions_of_bonding": 3, "is_polar": false, "nearest_neighbours_Å": {"Y–S": 2.75, "Pa–S": 2.76}, "neighbours": {"Y": "7 S at 2.75 to 2.94 Å", "Pa": "8 S at 2.76 to 3.23 Å", "S1": "3 Y (2 at 2.78 and 1 at 2.87 Å) and 2 Pa at 2.85 Å", "S2": "4 Pa (2 at 2.76 and 2 at 2.85 Å) and 1 Y at 2.78 Å", "S3": "3 Y (2 at 2.75 and 1 at 2.94 Å) and 2 Pa at 2.93 and 3.23 Å"}, "shortest_distances_of_other_pairs_Å": {"Y–Y": 3.89, "Pa–Pa": 3.89, "Y–Pa": 3.92}, "lowest_mixture_of_other_formulas": [{"formula": "Pa2S3", "space_group": "Pnma", "share_of_atoms": 0.5, "formation_energy_eV_per_atom": -1.901, "structure_is_by_analogy": true}, {"formula": "Y2S3", "space_group": "Ia-3", "share_of_atoms": 0.5, "formation_energy_eV_per_atom": -2.408, "structure_is_by_analogy": true}], "energy_above_that_mixture_meV_per_atom": 21}, "notes_on_the_results": {"notes": ["Through its 7 S, Y shares a face with 1 Pa, edges with 6 Y and 4 Pa, and corners with 5 Pa. Through its 8 S, Pa shares faces with 1 Y and 4 Pa, edges with 4 Y, and corners with 5 Y and 4 Pa.", "The Y₂S₃ in the mixture lies 9 meV per atom below a measured form, which is in space group P2_1/m (COD 4030479)."]}, "run_times": {"relaxation_and_ground_state": ["The learned potential PET-MAD, first guess at the structure, which DFT may not use (20 atoms): 12 s on 4 vCPUs (Intel Xeon).", "r²SCAN single point (20 atoms, 24 k-points, spin-polarised): 51 s on 4 vCPUs (Intel Xeon).", "r²SCAN single point, 16 runs: from 9 s (20 atoms, 120 k-points, spin-polarised, light settings) to 2.2 min (40 atoms, 60 k-points, spin-polarised, light settings) on 16 vCPUs, summing to 14 min.", "r²SCAN relaxation, 4 runs (spin-polarised): from 41 s (20 atoms, 96 k-points, 5 steps) to 3.6 min (40 atoms, 48 k-points, 5 steps) on 16 vCPUs, summing to 7.5 min.", "r²SCAN single point with band energies (20 atoms, 240 k-points, bands at 134 k-points, spin-polarised): 1.9 min on 16 vCPUs (Intel Xeon).", "r²SCAN single point with density of states (20 atoms, 40 k-points, 320-point k-mesh for the density of states, spin-polarised): 71 s on 16 vCPUs (Intel Xeon).", "r²SCAN+SOC single point with density of states (20 atoms, 40 k-points, 320-point k-mesh for the density of states): 7.8 min on 16 vCPUs (AMD EPYC).", "Together these used 8.7 vCPU-hours."]}}